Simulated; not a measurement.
{"formula": "ScSbSe3", "space_group": "R3m", "property": "band gap", "method": {"name": "HSE06, without phonons or spin–orbit coupling, but for the values that name the coupling", "program": "dft", "known_error": "In our tests on 150 semiconductors to which it gave 1 to 4 eV, HSE06 missed the measured gap by 0.3 eV on average, and was up to about 1 eV too narrow in ionic ones."}, "notes": ["The change that spin–orbit coupling makes to the gap is from HSE06 made self-consistent with it.", "In our tests on 16 gaps under 4 eV, HSE06 with the coupling was 0.2 eV narrower than measured on average, and it can be 1 eV narrower in an ionic crystal.", "Coordinates of k are in the reciprocal axes of the conventional cell."], "values": {"band_gap_eV": 1.24, "gap_type": "direct", "valence_top_at": "zone-boundary point k = (0, 0, 1.5)", "conduction_bottom_at": "zone-boundary point k = (0, 0, 1.5)", "least_direct_gap_eV": 1.24, "band_gap_with_spin_orbit_eV": 0.98, "least_direct_gap_with_spin_orbit_eV": 0.98}, "structure": {"cell": {"a": 3.935, "c": 28.501}, "sites": [["Sc", "3a", 0, 0, 0], ["Sb", "3a", 0, 0, 0.2031], ["Se", "3a", 0, 0, 0.38], ["Se", "3a", 0, 0, 0.6077], ["Se", "3a", 0, 0, 0.8157]], "relaxed_in": "r²SCAN+rVV10", "starting_structure": "a calculated one, made by putting other elements into a structure from the Materials Project or the Crystallography Open Database and relaxing it with the learned potential PET-OMat"}, "ground_state": {"method": "r²SCAN+rVV10", "program": "dft", "energy_above_hull_meV_per_atom": 41, "band_gap_eV": 1.09, "band_gap_with_spin_orbit_eV": 0.83, "magnetic_order": "none"}, "notes_on_the_results": {"notes": ["The remaining notes are on the crystal's structure and ground state.", "Another structure of this formula, one from Alexandria in space group P2_1/m, lies 14 meV per atom below the crystal."]}, "run_times": {"this_property": ["HSE06 single point with band energies, 2 runs (5 atoms): 11 s (49 k-points, bands at 3 k-points) and 19 s (121 k-points, bands at 4 k-points) on 16 vCPUs (AMD EPYC).", "HSE06+SOC single point with band energies (5 atoms, 49 k-points, bands at 3 k-points): 63 s on 16 vCPUs (AMD EPYC).", "Together these used 25 vCPU-minutes."]}}